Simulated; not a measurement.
{"formula": "Sc5Fe2Au", "space_group": "I4/mcm", "property": "magnetic ordering temperature, exchange couplings and magnons", "method": {"name": "r²SCAN linear response, with a classical Monte Carlo", "program": "The DFT code and UppASD 6.0.2"}, "notes": ["The spins are turned slightly, with all the electrons free to relax, and the energy is mapped on E = −Σ J e·e over pairs of unit vectors, so a positive J favours parallel spins.", "The Curie–Weiss temperature is much rougher than an ordering temperature, and can have the wrong sign where couplings compete.", "A coupling's neighbours are the number of such pairs that an atom of its first site has, on average.", "An element's sites are numbered as they come in the structure.", "The values leave out spin–orbit coupling.", "The remaining notes are on the crystal's structure and ground state.", "r²SCAN puts the magnetic metals Cr, Fe and Co too low in energy beside many of their compounds, so one that has been made can seem unstable, most of all where that element is among its competing phases.", "r²SCAN can give a metal moments that are too large, or that the real one lacks, and can choose the wrong order."], "caution": "Some of these results are doubtful; see the notes after them.", "values": {"curie_temperature_K": 517, "mean_field_temperature_K": 900, "curie_weiss_temperature_K": 900, "model_keeps_the_order": true, "magnon_bandwidth_meV": 360, "mean_spins_by_hirshfeld_partitioning_μB": {"Fe": 2.05}, "chief_couplings": [{"pair": "Fe–Fe", "distance_Å": 2.24, "neighbours": 1, "J_meV": 99.8}, {"pair": "Fe–Fe", "distance_Å": 3.9, "neighbours": 4, "J_meV": 23.4}, {"pair": "Fe–Fe", "distance_Å": 5.52, "neighbours": 2, "J_meV": 1.9}, {"pair": "Fe–Fe", "distance_Å": 6.08, "neighbours": 4, "J_meV": 8.8}, {"pair": "Fe–Fe", "distance_Å": 6.87, "neighbours": 4, "J_meV": -2.5}, {"pair": "Fe–Fe", "distance_Å": 7.47, "neighbours": 1, "J_meV": -5.2}, {"pair": "Fe–Fe", "distance_Å": 8.56, "neighbours": 4, "J_meV": 2.1}]}, "structure": {"cell": {"a": 6.868, "c": 13.468}, "sites": [["Sc", "4c", 0, 0, 0], ["Sc", "16l", 0.1743, 0.6743, 0.1427], ["Fe", "8h", 0.3847, 0.8847, 0], ["Au", "4a", 0, 0, 0.25]], "relaxed_in": "r²SCAN", "starting_structure": "a guess, made by putting other elements into a known structure and scaling its cell"}, "ground_state": {"method": "r²SCAN", "program": "dft", "energy_above_hull_meV_per_atom": 89, "magnetic_order": "ferromagnetic"}, "notes_on_the_results": {"notes": ["In this calculation it is a metal. The moments on Sc1 (0.52 μB) and Sc2 (0.49 μB) count as induced, and not as spins. Induced moments are by Hirshfeld's partitioning. The spins of Fe are given the atoms' own moments, by Hirshfeld's partitioning, since the DFT code's figure for the moment that turns with each is much smaller, or of the other sign. The magnons depend on that choice, and are rough.", "All of one atom's couplings add up to: Fe +233 meV. The model fades them out between 12 and 24 Å, and each sum is of the faded ones, though the chief couplings are given whole.", "In the model this order is stable against every small turn, so no spiral, canting or other order lies lower.", "The magnons are from linear spin-wave theory without anisotropy, and the stiffness D of ħω = Dq² is 1100 meV Å², the geometric mean of three principal values that run from 430 to 1800. That is an exchange stiffness A of 4.5 pJ/m. The stiffness is for the crystal's own net moment, which is 0.40 times the sum of the model's spins. With the two so far apart, neither stiffness is given as a value. The higher magnons would be broadened by the electrons' spin flips.", "The response is on a k-mesh of 343 points, with a smearing of 0.1 eV.", "A metal's distant couplings converge slowly. In our test on 142 metals of up to 16 atoms, by the force theorem, a k-mesh 1.5 times as fine, with the couplings faded out by 36 Å, changed the mean-field temperature by a median 1%. It changed those stiffnesses and magnon speeds that we would give as values by a median 3%, and one in ten by over 14%, and it reversed the order's stability against small turns in 9 of the metals."]}, "run_times": {"this_property": ["r²SCAN single point (16 atoms, 75 k-points, spin-polarised, light settings): 29 s on 4 vCPUs (Intel Xeon).", "r²SCAN single point with exchange couplings (16 atoms, 7×7×7 k-mesh, spin-polarised): 11 min on 16 vCPUs (Intel Xeon).", "UppASD, classical Heisenberg Monte Carlo temperature scan with the model's ground state and spin waves (4 spins and 1,466 couplings per cell, supercells of some thousands of spins): 5.2 min on 2 vCPUs (AMD EPYC).", "Together these used 3.1 vCPU-hours."]}}